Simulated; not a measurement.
{"film": "hydrogenated amorphous silicon carbonitride (SiCN:H) with 21% H", "guest": "Mn", "charge": "0", "method": "Plane-wave PAW DFT in our DFT code, at Γ, in fixed periodic cells with one added atom of the guest. Many starts were proposed by a learned potential, and r²SCAN found every structure here, with a cutoff of 330 eV, coarse grids and a held total spin. Energies are single points at those structures, with a free spin and the program's search for lower electronic states, in r²SCAN, r²SCAN+rVV10 and PBEsol at 570 eV, and in HSE06 and DD-PBE0 at 510 eV. (The cutoffs are smooth, and the program's warnings quote their upper ends, 10% higher.) Another method may prefer another site, spin or path than r²SCAN's. DD-PBE0 is PBE0 with 1/ε∞ of exact exchange, here 0.23. A full shell with a wide gap was tested for a magnetic state only in r²SCAN. There is no spin–orbit coupling, and no thermal or zero-point term. A cell's highest filled and lowest empty Kohn–Sham levels are given where they lie at the guest, shifted for its images, which can put them outside the gap.", "cells": "The film is modelled by 5 periodic cells, with no surface, which were chosen from 12 for a low energy and a wide gap. Each was built from chosen groups, with no dangling bond, by Wooten, Winer and Weaire's bond switching on our own rough springs, at a chosen 2.35 g/cm³, so its chemistry is assumed, and a deposited film has more defects. The learned potential PET-MAD-S 1.6 then relaxed each, with or without a brief anneal, and kept whichever of 60 or more local disturbances lowered it, and r²SCAN+rVV10 relaxed it to zero stress. This record uses 2 of them. Once relaxed, the first has one twofold N.", "check_against_measurements": "This film and charge haven't been checked. In the method's main check, which it missed, singly charged ions' barriers in SiO₂ and As₂Se₃ were about a quarter too low. Six looser comparisons were from 56% too low to 31% too high, and four disputed or doubtful measurements were missed by factors of 2 to 9.", "known_errors": "Cells' barriers scatter by a median 21% of their mean. A missed chain leaves a barrier too high, and a missed site too low. Searched twice as hard from another seed, 11 barriers under 2.8 eV moved by a mean of 7% (37% at worst). Higher ones are usually too high: 11 moved by a mean of 12% (39% at worst), mostly downwards. The RPA, at r²SCAN's structures, differed from 113 full shells' barriers by a mean of 4%, and VASP's r²SCAN from 14 barriers by 1%. In cells four times as large, 9 barriers at charge +1 moved by a mean of 1.4%, and 3 other saddles weren't found again. Real films have rarer and deeper traps, and other defects, than a few small cells do.", "film_alone": {"atoms_in_a_cell": {"Si": 46, "N": 32, "C": 26, "H": 28}, "density_g_per_cm3": 2.51, "r²SCAN_permittivity_at_Γ_as_a_median_of_three_cells": {"static": 7.48, "optical": 4.29}, "gap_at_Γ_eV": {"r²SCAN": 3.16, "r²SCAN+rVV10": 3.14, "PBEsol": 2.68, "HSE06": 3.91, "DD-PBE0": 4.5}, "flaws_summed_over_these_cells": {"N with 2 bonds": 1, "C with 5 bonds": 1, "Si with 5 bonds": 1, "N with 4 bonds": 1}}, "definitions": "A cell's barrier is the highest top on the lowest chain of hops found that takes the guest from its lowest site to a site at least 10 Å away, and counts from the lowest site. The search, in r²SCAN, pulled the guest from the low sites in many directions, ran elastic bands between some of them, converged the saddles that mattered, and relaxed to both sides of each. The other methods were run only at the first site and r²SCAN's one or two highest tops, so they can miss their own highest. It's that atom's own barrier, with no field and no other defect. The charge is the whole cell's, and the barrier has no correction for its images. The film's strain energy is that of its atoms as they stand, with the guest taken away, over the untouched film. Its lasting change compares the last site with the first, each emptied and relaxed. Two of the film's atoms count as bonded up to 0.33 Å over their covalent radii's sum, unless both are Si, Ge, B or P and they share two or more N, O or C neighbours. A bond is listed as broken or made only if their distance also changes by over 0.5 Å, and a metal's contacts with metals, Si or Ge aren't listed.", "this_charge's_mean_energy_over_the_stablest_at_mid-gap_eV": {"r²SCAN": 0.0, "HSE06": 0.21}, "methods_spread_percent_of_r²SCAN's": 13, "methods_agree_on_the_cells'_order": true, "by_cell": {"cell 1": {"search": "7 paths that a learned potential proposed, 817 pulls (348 of them drawing together atoms of the film that had lost a bond) and 17 bands met 308 sites and 88 converged saddles, in 37,736 force calls, of which the last 5,083 gained little or nothing.", "r²SCAN": {"lowest_site": {"film's_bonds_changed": {"broken": {"Si–N": 7, "Si–C": 3}, "made": {"Si–N": 4, "Si–C": 2}}, "neighbours_Å": "N 1.73, N 1.92, Si 2.37, Si 2.38", "guest's_Bader_charge_e": 0.92, "cell's_moment_μB": 3.0, "guest's_Hirshfeld_moment_μB": 2.98, "highest_filled_level": {"over_the_film's_valence_edge_eV": 1.17, "share_on_the_guest": 0.39}, "lowest_empty_level": {"over_the_film's_valence_edge_eV": 2.77, "share_on_the_guest": 0.57}, "film's_strain_energy_eV": 2.81, "atoms_within_3.6_Å_of_the_guest_xyz": "N -0.13 0.40 -1.68; N 0.35 -0.74 1.73; Si 1.36 1.78 0.78; Si -2.12 1.05 0.19; Si -1.16 1.56 -2.29; Si 0.33 0.34 3.07; H -0.97 -1.64 -2.51; Si 0.13 -2.34 2.25; H 2.00 -1.70 -2.01; C -1.88 2.57 -0.91; C 0.54 2.12 2.50; H 1.43 -0.40 -2.99; N 3.05 1.30 0.93; H -0.02 -3.31 1.14; H 3.39 0.87 0.07; H -1.86 -3.00 0.56; C 1.34 3.32 -0.26"}, "highest_top": {"distance_from_the_lowest_site_Å": 5.5, "film's_bonds_changed_since_then": {"broken": {"Si–N": 3, "Si–Si": 1}, "made": {"Si–N": 6}}, "neighbours_Å": "N 1.90, N 2.20, Si 2.31, C 2.41, C 2.56", "guest's_Bader_charge_e": 0.94, "cell's_moment_μB": 3.0, "guest's_Hirshfeld_moment_μB": 3.8, "film's_strain_energy_eV": 2.31, "atoms_within_3.6_Å_of_the_guest_xyz": "N 1.83 -0.48 0.10; N -1.42 0.16 -1.67; Si -1.70 -1.36 -0.77; H -0.21 2.06 1.15; C -1.26 1.78 1.02; C -2.04 -1.14 1.04; Si -1.99 1.54 -0.77; Si 2.43 0.14 1.55; Si 1.90 -2.17 -0.04; Si -1.85 0.43 2.30; H 2.26 1.58 1.40; N 1.07 -2.73 1.46; H 2.59 2.12 -0.47; H 0.08 0.08 3.48; H -1.77 2.73 1.27; C 0.49 -1.04 -3.31; N 1.77 -0.51 3.01; N 1.35 1.82 -2.72; Si -1.04 -0.07 -3.43; N -1.48 -2.64 -1.91"}, "hops": [{"top_eV": 2.98, "top_is": "the highest point of a pull or a band, as no saddle converged", "neighbours_at_the_top_Å": "N 2.15, N 2.25, Si 2.27, N 2.32, Si 2.39, C 2.58", "next_site_eV": 1.84, "neighbours_there_Å": "N 1.98, N 2.01, N 2.17, Si 2.27, C 2.47, Si 2.51", "guest_moves_Å": 3.1, "film's_largest_move_Å": 1.8, "lesser_sites_passed": 3}, {"top_eV": 2.28, "neighbours_at_the_top_Å": "C 2.04, N 2.08, Si 2.35, N 2.41, Si 2.42", "next_site_eV": 1.42, "neighbours_there_Å": "C 1.96, C 2.10, N 2.17, Si 2.43", "guest_moves_Å": 2.3, "film's_largest_move_Å": 0.5}, {"neighbours_at_the_top_Å": "N 1.90, N 2.20, Si 2.31, C 2.41, C 2.56", "next_site_eV": 2.83, "neighbours_there_Å": "N 1.88, N 2.10, N 2.29, C 2.43, Si 2.44", "guest_moves_Å": 4.7, "film's_largest_move_Å": 1.3, "lesser_sites_passed": 3}, {"top_eV": 3.59, "neighbours_at_the_top_Å": "N 1.86, N 2.08, N 2.35, C 2.36, Si 2.39", "next_site_eV": 2.22, "neighbours_there_Å": "N 1.91, N 2.04, N 2.28, Si 2.35, C 2.69", "guest_moves_Å": 0.6, "film's_largest_move_Å": 1.2, "lesser_sites_passed": 1}, {"top_eV": 3.77, "top_is": "the highest point of a pull or a band, as no saddle converged", "neighbours_at_the_top_Å": "N 2.03, N 2.03, H 2.18, N 2.33, Si 2.37, C 2.62", "next_site_eV": 1.87, "neighbours_there_Å": "H 1.72, N 1.97, N 2.02", "guest_moves_Å": 3.5, "film's_largest_move_Å": 1.6, "lesser_sites_passed": 5}, {"top_eV": 3.82, "neighbours_at_the_top_Å": "H 1.79, N 1.87, H 2.00, C 2.03", "next_site_eV": 3.09, "neighbours_there_Å": "C 2.00, N 2.15, N 2.15, N 2.18, Si 2.31", "guest_moves_Å": 3.3, "film's_largest_move_Å": 1.6, "lesser_sites_passed": 3}], "film's_bonds_changed_at_the_end": {"broken": {"Si–N": 2, "Si–C": 1}, "made": {"Si–N": 5}}, "lasting_change_in_the_film_eV": 0.98}}, "cell 2": {"search": "9 paths that a learned potential proposed, 377 pulls (75 of them drawing together atoms of the film that had lost a bond) and 16 bands met 159 sites and 46 converged saddles, in 18,467 force calls, of which the last 4,137 gained little or nothing.", "r²SCAN": {"lowest_site": {"film's_bonds_changed": {"broken": {"Si–N": 2, "Si–C": 1}}, "neighbours_Å": "N 2.11, H 2.17, N 2.24, C 2.27, Si 2.33, Si 2.33", "guest's_Bader_charge_e": 0.82, "cell's_moment_μB": 3.0, "guest's_Hirshfeld_moment_μB": 3.32, "highest_filled_level": {"over_the_film's_valence_edge_eV": 0.8, "share_on_the_guest": 0.37}, "lowest_empty_level": {"over_the_film's_valence_edge_eV": 2.05, "share_on_the_guest": 0.28}, "film's_strain_energy_eV": 1.82, "atoms_within_3.6_Å_of_the_guest_xyz": "N -1.15 -0.35 -1.73; H -0.68 1.93 -0.69; N 0.15 -2.23 0.00; C 1.73 -0.35 1.42; Si 2.30 0.30 -0.16; Si -1.12 -0.57 1.97; Si -0.89 1.31 -2.05; Si 1.01 -2.06 1.56; N 2.24 -1.00 -1.31; N 0.82 1.20 -2.65; Si 1.34 -2.52 -1.24; N -2.44 -1.58 1.19; H -1.92 2.17 1.30; Si -1.59 -2.75 0.18; Si 1.46 -0.48 -2.80; H 0.33 1.30 2.98; H -3.00 1.55 0.05; Si -1.23 -1.89 -2.55; C -0.22 -1.96 2.84"}, "highest_top": {"distance_from_the_lowest_site_Å": 6.7, "film's_bonds_changed_since_then": {"made": {"Si–N": 1}}, "neighbours_Å": "H 1.81, N 2.14, H 2.27, N 2.34, Si 3.02", "guest's_Bader_charge_e": 0.95, "cell's_moment_μB": 3.0, "guest's_Hirshfeld_moment_μB": 4.0, "highest_filled_level": {"over_the_film's_valence_edge_eV": 1.53, "share_on_the_guest": 0.54}, "film's_strain_energy_eV": 2.38, "atoms_within_3.6_Å_of_the_guest_xyz": "H -1.03 -0.70 1.32; N 0.38 -1.03 -1.84; H 1.18 1.02 1.64; N -0.35 1.38 -1.86; H -0.50 -1.54 -1.91; H -1.34 1.10 -1.81; Si -0.66 -2.29 1.49; C 2.22 0.62 1.69; H 2.37 1.61 -0.71; Si 2.41 -1.36 1.21; Si 0.42 0.28 -3.06; C 2.85 -1.63 -0.70; Si 1.69 -2.19 -2.05; C 1.13 -2.67 2.00; H -3.24 1.38 0.26; H 3.36 -0.71 -1.00; N -0.67 -3.51 0.30"}, "hops": [{"top_eV": 2.54, "neighbours_at_the_top_Å": "H 1.75, N 1.96, H 2.25", "next_site_eV": 1.32, "neighbours_there_Å": "H 1.93, C 1.98, N 2.04, Si 2.42, N 2.57", "guest_moves_Å": 5.0, "film's_largest_move_Å": 0.9, "lesser_sites_passed": 2}, {"top_eV": 2.01, "neighbours_at_the_top_Å": "H 1.65, C 2.10, H 2.16, N 2.22, N 2.36, N 2.46", "next_site_eV": 1.62, "neighbours_there_Å": "H 1.65, H 2.06, C 2.14, N 2.39, N 2.46", "guest_moves_Å": 0.9, "film's_largest_move_Å": 1.0, "lesser_sites_passed": 1}, {"top_eV": 2.38, "neighbours_at_the_top_Å": "H 1.67, N 2.10", "next_site_eV": 1.48, "neighbours_there_Å": "H 2.01, C 2.08, N 2.25, Si 2.48, N 2.68", "guest_moves_Å": 2.7, "film's_largest_move_Å": 1.1, "lesser_sites_passed": 2}, {"top_eV": 2.72, "neighbours_at_the_top_Å": "H 1.81, N 2.14, H 2.27, N 2.34, Si 3.02", "next_site_eV": 1.47, "neighbours_there_Å": "N 1.93, N 2.17, H 2.24, Si 2.43", "guest_moves_Å": 4.0, "film's_largest_move_Å": 1.1, "lesser_sites_passed": 1}, {"top_eV": 2.38, "top_is": "the highest point of a pull or a band, as no saddle converged", "neighbours_at_the_top_Å": "H 1.66, N 2.11, N 2.17, C 2.74", "next_site_eV": 0.95, "neighbours_there_Å": "N 1.89, N 2.07, N 2.16, Si 2.40", "guest_moves_Å": 1.7, "film's_largest_move_Å": 1.4, "lesser_sites_passed": 1}, {"top_eV": 2.51, "neighbours_at_the_top_Å": "N 1.77, N 2.00, Si 2.31, N 2.63", "next_site_eV": 2.38, "neighbours_there_Å": "N 1.85, N 2.15, Si 2.29, N 2.35, C 2.39, Si 2.66", "guest_moves_Å": 1.4, "film's_largest_move_Å": 1.4}], "film's_bonds_changed_at_the_end": {"broken": {"Si–N": 1, "Si–C": 1}, "made": {"Si–N": 2}}, "lasting_change_in_the_film_eV": -0.54}}}, "doubts": ["Some of these results are doubtful; see the notes after them."], "notes_on_the_results": {"doubts": ["At the lowest site in cell 1, the guest binds to or undoes a flaw of the cell's own (C with 5 bonds, N with 2 bonds), which may hold some of the charge, and may be rarer in a real film.", "In cell 1 the guest leaves the film damaged, so a lower way probably exists, which may be a collective one.", "At the highest top in cell 2, in r²SCAN, r²SCAN+rVV10, PBEsol, HSE06 and DD-PBE0, much of the spin lies in the film, away from the guest.", "At the highest top in cell 2, the state in HSE06 and DD-PBE0 has a moment of about 5 μB, but the structure was found with 3.", "At the lowest site in cell 2, the guest binds to or undoes a flaw of the cell's own (N with 4 bonds, Si with 5 bonds), which may hold some of the charge, and may be rarer in a real film."]}, "run_times": ["further relaxations at one charge, in r²SCAN at the searches' cutoff, in our DFT code, 2 runs (133 atoms): 155 to 237 s each on one H100.", "a stretch of the search for hops, in r²SCAN at the searches' cutoff, in our DFT code, 6 runs (133 atoms): 677 to 3,406 s each on one H100.", "searches for saddles and their ends with a learned potential, and not DFT, 4 runs (133 atoms): 457 to 695 s each on one shared H100.", "saddles from proposed paths, in r²SCAN at the searches' cutoff, in our DFT code, 2 runs (133 atoms): 529 to 705 s each on one H100.", "bands that could complete a lower chain, in r²SCAN at the searches' cutoff, in our DFT code, 2 runs (133 atoms): 105 to 183 s each on one H100.", "single points in r²SCAN, with the search for lower states, in our DFT code, 8 runs (132 to 133 atoms): 39 to 727 s each on 8 vCPUs (AMD EPYC 9755).", "single points in r²SCAN, then r²SCAN+rVV10, then PBEsol, with the search for lower states, in our DFT code, 6 runs (133 atoms): 177 to 291 s each on 8 vCPUs (AMD EPYC 9755).", "single points in HSE06, then DD-PBE0, with the search for lower states, in our DFT code, 6 runs (133 atoms): 25 to 39 s each on one H100.", "relaxations of the film with the guest taken out, in r²SCAN at the searches' cutoff, in our DFT code, 2 runs (132 atoms): 282 to 430 s each on 4 vCPUs (AMD EPYC 9755)."]}